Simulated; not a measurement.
{"property": "binding of a point defect to a dislocation", "host": "InP", "host_structure": "zinc-blende", "dislocation": "90° Shockley partial", "burgers_vector": "1/6⟨112⟩, 2.41 Å long", "line": "⟨110⟩", "glide_plane": "{111}", "core": "P core", "form": "glide set, with the double-period reconstruction", "defect": "P in place of In", "series": ["Substitutes for In, and its vacancy, at the 90° Shockley partial (P core; double period) in InP, by defect", "P in place of In at the dislocations of InP, by dislocation"], "definition": "The defect's energy in the perfect crystal less that at its best place found at the core, each over the same cell without it, so that a positive value means attraction. The defect is defined by the atoms added and removed, and may take any shape. The main value has the Fermi level at the middle of each method's own gap, and on each side the charge that HSE06 makes stable there, among those found. The cores' own bands keep their filling.", "cell": "A periodic cell of 576 atoms, 16.7 Å long along the line, has two straight dislocations of opposite sign, joined by a ribbon of intrinsic stacking fault. Each lies 20 Å from the nearest other, and the cell was strained to cancel its mean stress, except along the line. The two cores are chemically unlike, and can carry opposite charges, which shifts each one's electrostatic potential. One dislocation takes the defect.", "method": "Plane-wave PAW DFT in our DFT code, at 0 K, with no vibrations or spin–orbit coupling. Every run has a cutoff of 330 eV (the middle of its fade, and below the program's default for many elements) and Gaussian smearing of 0.01 eV. r²SCAN relaxed the structures, at its own lattice. The values in HSE06 and a dielectric-dependent r²SCAN hybrid (10.3% exact exchange, which is 1/ε∞ in r²SCAN) are single points on those. Each supercell's energy follows our DFT code's search for lower electronic states, magnetic ones included. The reference is a perfect supercell of 576 atoms with the same length along the line. Forces are under 0.02 eV/Å, at the k-point (¼, ¼, ¼). Charged cells have Kumagai and Oba's correction, with r²SCAN's static permittivity (a mean of 12.7), and the two cells are aligned by the potential at the atoms farthest from the cores. A charge counts only where our own test finds its carriers bound to the defect, and not spread through the cell or along a core. A carrier that only a hybrid's own relaxation would trap is missed.", "search": "At the core the learned potential PET-MAD made 65 relaxations, from unlike sites and from random leaps. At each charge of the main search another learned potential relaxed 45 starts. DFT relaxed 31 structures: the lowest of those and some sites picked for their strain or bonding, and at other charges its own lowest and some with a bond opened, and some from forms that were found for like defects or in other cells. The perfect crystal was searched likewise, with 14 in DFT.", "known_errors": "This kind of calculation missed its small check against measurements. In Si, r²SCAN binds neutral O 44% and neutral B 90% more strongly than measured, and neutral Au 53% more weakly, though measurements average over sites. A weaker check of sites, mostly against images of nitride alloys, passed with 9 of 10: in eight cases in GaN, AlN and diamond (four from one experiment) r²SCAN puts the solute on the observed side of the core, as its size alone would, and in GaN it picks the dislocation that gathers more Al, but not the one that gathers more Mg. Binding energies in other hosts, and the charge levels, are unchecked. In 15 repeats, a cell with 1.8 times the atoms changed r²SCAN's binding by 0.025 eV (3%) on average, and by up to 0.08 eV (20%) for a charged dopant in GaAs. In 5, a longer line changed it by 0.016 eV (1%) on average. In 29 random cases, two searches from different seeds, one twice as wide and neither with exchanges of atoms, gave main values within 0.05 eV in 25. For a vacancy and an interstitial in SiC they differed by 0.6 and 0.7 eV (19 and 66%). In 6 cases the energy at some charge differed by over 0.1 eV, so the other charges and the levels are less sure. On 67 bindings in 14 semiconductors, r²SCAN in VASP differed by 0.024 eV (2%) on average, and at most by 0.18 eV (43%), for Cu in InP. That leaves out five in which VASP ended in another spin state, and those in which it gave no value. In 58 tests of r²SCAN, PBEsol and RPBE on small cells, these settings gave forces within 0.5% of those at 600 eV with the default cores.", "charge": {"at_the_core": 0, "in_the_perfect_crystal": 2}, "binding_energy_eV": {"r²SCAN": 0.97, "HSE06": 0.82, "dielectric-dependent r²SCAN hybrid": 0.96}, "by_charge": {"+2": {"r²SCAN at the core": "4 P at 2.22–2.24 Å, 0.0 μB", "r²SCAN in the perfect crystal": "4 P at 2.25–2.26 Å, 0.0 μB"}, "+1": {"r²SCAN at the core": "4 P at 2.23–2.61 Å, 1.0 μB, and metastable, as freeing carriers to a band gains 0.34 eV", "r²SCAN in the perfect crystal": "4 P at 2.34–2.37 Å, 1.0 μB"}, "0": {"r²SCAN at the core": "3 P at 2.25–2.30 Å, 0.0 μB", "r²SCAN in the perfect crystal": "3 P at 2.25 Å, 0.0 μB", "binding_eV": {"r²SCAN": 1.46, "HSE06": 1.52}}, "−1": {"r²SCAN at the core": "3 P at 2.25–2.29 Å, 1.0 μB, and metastable, as freeing carriers to a band gains 0.16 eV", "r²SCAN in the perfect crystal": "leaves electrons in a band"}, "−2": {"r²SCAN at the core": "3 P at 2.25–2.40 Å, 0.0 μB", "r²SCAN in the perfect crystal": "leaves electrons in a band"}, "−3": {"r²SCAN at the core": "2 P at 2.18–2.20 Å, 1.0 μB, but not stable while the clean core is neutral, so the core itself may hold these carriers", "r²SCAN in the perfect crystal": "not calculated"}}, "charge_levels": {"about": "Transitions between the charges that count, in eV above the perfect crystal's valence edge, so with no shallow, hydrogen-like ones. HSE06 has only the charges that r²SCAN makes stable, or nearly so, in or near its gap, at the core or in the crystal. The core's are given only within the window in which the clean core stays neutral, as judged by the clean array's bands and by opening a bond to trap two carriers. Here it's narrowed by a deeper trap, which separate runs found by relaxing a guest's charged form without the guest.", "r²SCAN": {"crystal's_gap": 1.03, "in_the_perfect_crystal": {"+2/+1": 0.7, "+1/0": 0.82}, "window": [0.49, 0.97], "at_the_core": {"0/−2": 0.89}, "binding_eV_with_the_Fermi_level_at_the_window's_ends": [0.92, 1.63]}, "HSE06": {"crystal's_gap": 1.36, "in_the_perfect_crystal": {"+2/+1": 1.0, "+1/0": 1.05}, "window": [0.55, 1.23], "at_the_core": {"0/−2": 1.15}, "binding_eV_with_the_Fermi_level_at_the_window's_ends": [0.56, 1.67]}}, "by_place": {"about": "r²SCAN's binding at each unlike place that it relaxed, with the charge 0 there and in the perfect crystal.", "columns": ["x from the core's middle (Å)", "y", "the clean site's volume (% over the crystal's)", "nearest atoms", "binding (eV)"], "rows": [[0.2, -2.6, -0.1, "3 P at 2.25–2.30 Å", 1.46], [-0.1, -2.6, -0.4, "3 P at 2.24–2.29 Å", 1.33], [4.4, 0.9, 6.3, "3 P at 2.23–2.31 Å", 1.22], [-0.3, 0.9, 4.4, "3 P at 2.23–2.31 Å", 1.1], [3.7, -2.6, -1.7, "4 P at 2.26–2.59 Å", 0.72], [-3.0, -5.6, -3.4, "3 P at 2.21–2.23 Å", 0.3], [-2.4, -6.1, -3.4, "3 P at 2.24–2.25 Å", 0.26], [-12.0, -9.5, 0.0, "4 P at 2.32–2.81 Å", 0.0, "between the dislocations"]]}, "structures_in_r²SCAN": {"about": "Of the main states. Atoms are given in Å from the guest, with z along the line, and at the core y normal to {111}. The crystal's nearest neighbours are 2.56 Å apart. A Löwdin charge depends on its basis, and suits only a comparison of the two places.", "clean_core": {"period_ang": 8.35, "in_8.35_ang_of_line": {"rings_of_3_4_5_or_7_atoms": {"5": 4, "7": 8}, "atoms_without_their_four_usual_neighbours": {"P bonded to 3 In and 1 P": 4}}, "shortest_and_longest_bonds_ang": {"In–P": [2.49, 2.71], "P–P": [2.24, 2.24]}, "least_and_greatest_bond_angle_deg": [92, 133]}, "at_the_core": {"ang_from_the_core's_middle": 2.6, "side": "the extra half-plane's (compressed)", "clean_site's_Voronoi_volume_percent_over_the_crystal's": -0.1, "clean_site's_neighbours": {"P": 4}, "nearest_atoms": "3 P at 2.25–2.30 Å", "ang_off_its_site": 0.35, "host_atoms_that_moved_over_0.3_bonds": 0, "Lowdin_charge_e": 0.21, "moment_added_to_the_cell_muB": 0.0, "atoms": ["P 0.00 0.00 0.00", "P -2.10 -0.81 -0.02", "P 0.90 -0.84 1.91", "P 1.00 -1.09 -1.76", "P -1.04 2.37 1.11", "In -0.77 3.45 -1.36", "In 3.28 0.10 1.97", "In 0.05 0.00 -3.88", "In 3.33 -0.07 -2.09", "In -3.39 0.11 -2.07", "In -3.45 0.08 2.00", "In 1.07 -3.41 2.05", "In -2.38 -3.39 -0.04", "P 0.75 2.47 -3.24", "In 0.03 0.09 4.26", "In 1.11 -3.60 -2.07", "P 2.91 2.64 1.92", "P -3.09 2.61 1.86", "P 2.84 2.44 -2.44", "In 0.61 3.62 2.58", "P -3.07 2.65 -2.15"]}, "in_the_perfect_crystal": {"nearest_atoms": "4 P at 2.25–2.26 Å", "ang_off_its_site": 0.0, "host_atoms_that_moved_over_0.3_bonds": 0, "Lowdin_charge_e": 0.51, "moment_added_to_the_cell_muB": 0.0, "charge_correction_eV": 0.22, "atoms": ["P 0.00 0.00 0.00", "P 0.00 2.25 0.00", "P -2.13 -0.75 0.00", "P 1.06 -0.75 -1.85", "P 1.06 -0.75 1.85", "In -1.22 3.34 -2.11", "In -3.56 0.04 -2.11", "In 3.61 0.04 -2.03", "In 3.61 0.04 2.03", "In 2.44 3.34 0.00", "In -3.56 0.04 2.12", "In 1.17 -3.42 2.03", "In -1.22 3.34 2.12", "In 1.17 -3.42 -2.02", "In -2.34 -3.42 0.00", "In -0.05 0.04 -4.15", "In -0.05 0.04 4.16"]}}, "run_times": ["r²SCAN relaxation of the host alone in the dipole's cell, with a search for lower electronic states, in our DFT code (576 atoms): 53 s on one H100.", "a search of a defect's sites and shapes, with the learned potential PET-MAD, 2 runs (576 atoms): 280 to 479 s each on 16 vCPUs (AMD EPYC).", "r²SCAN relaxation of the defect in the dipole's cell, with a search for lower electronic states, in our DFT code, 31 runs (576 atoms): 51 to 540 s each on one H100.", "relaxations with a learned potential, and not DFT, 11 runs (576 atoms): 2 to 12 s each on one shared H100.", "r²SCAN relaxation of the host after the guest has left, in the dipole's cell, with a search for lower electronic states, in our DFT code, 4 runs (576 atoms): 491 to 553 s each on one H100.", "HSE06 single point of the defect in the dipole's cell, with a search for lower electronic states, in our DFT code, 4 runs (576 atoms): 121 to 136 s each on one H100.", "HSE06 single point of the host alone in the dipole's cell, with a search for lower electronic states, in our DFT code (576 atoms): 114 s on one H100.", "r²SCAN relaxation of carriers that the clean core traps, in the dipole's cell, with a search for lower electronic states, in our DFT code (576 atoms): 789 s on one H100.", "r²SCAN relaxation of carriers that the clean core traps, in the dipole's cell, with a search for lower electronic states, in our DFT code (576 atoms): 63 s on one H200.", "HSE06 single point of carriers that the clean core traps, in the dipole's cell, with a search for lower electronic states, in our DFT code (576 atoms): 121 s on one H100.", "dielectric-dependent r²SCAN hybrid single point of the defect in the dipole's cell, with a search for lower electronic states, in our DFT code (576 atoms): 159 s on one H100.", "dielectric-dependent r²SCAN hybrid single point of the host alone in the dipole's cell, with a search for lower electronic states, in our DFT code (576 atoms): 139 s on one H200.", "r²SCAN relaxation of the host alone in the perfect supercell, with a search for lower electronic states, in our DFT code (576 atoms): 46 s on one H100.", "r²SCAN relaxation of the defect in the perfect supercell, with a search for lower electronic states, in our DFT code, 14 runs (576 atoms): 49 to 140 s each on one H100.", "HSE06 single point of the defect in the perfect supercell, with a search for lower electronic states, in our DFT code, 3 runs (576 atoms): 130 to 138 s each on one H100.", "HSE06 single point of the host alone in the perfect supercell, with a search for lower electronic states, in our DFT code (576 atoms): 111 s on one H200.", "dielectric-dependent r²SCAN hybrid single point of the defect in the perfect supercell, with a search for lower electronic states, in our DFT code (576 atoms): 163 s on one H100.", "dielectric-dependent r²SCAN hybrid single point of the host alone in the perfect supercell, with a search for lower electronic states, in our DFT code (576 atoms): 148 s on one H200."]}